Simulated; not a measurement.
{"formula": "Hf3Ni2Si4", "space_group": "C2/m", "property": "Bader charges", "method": {"name": "r²SCAN, with Bader's analysis of the density", "program": "our DFT code", "known_error": "In our tests on over 100 crystals, our DFT code's and VASP's mean charges of an element differed by 0.01 e in the median, and by about 0.3 e at most, in perchlorates, where our DFT code's match a calculation with all the electrons."}, "notes": ["Sites are numbered by element in the order of the structure's list, and are given only where an element's atoms differ by 0.05 e or more.", "A Bader charge is not an oxidation state: in a salt it's usually smaller, and in an alloy it also counts how the atoms share the space.", "Our own script averages the atoms' charges, and gives any maximum of the density on a bond between two like atoms of a non-metal or metalloid to those atoms.", "Electrons between the atoms, as in an electride, count as an atom's unless the density has a maximum there.", "The values leave out spin–orbit coupling."], "structure": {"cell": {"a": 9.555, "b": 3.907, "c": 7.592, "beta": 109.04}, "sites": [["Hf", "2a", 0, 0, 0], ["Hf", "4i", 0.3702, 0, 0.3068], ["Ni", "4i", 0.3331, 0, 0.6699], ["Si", "4i", 0.0957, 0, 0.4173], ["Si", "4i", 0.28, 0, 0.9314]], "relaxed_in": "r²SCAN", "starting_structure": "a calculated one from the Alexandria database"}, "values": {"mean_charges_e": {"Hf": 1.57, "Ni": -0.93, "Si": -0.72}, "charges_of_unlike_sites_e": {"Si1": -0.54, "Si2": -0.89}, "mean_basin_volumes_Å3": {"Hf": 13.6, "Ni": 14.0, "Si": 16.3}}, "ground_state": {"method": "r²SCAN", "program": "our DFT code", "energy_above_hull_meV_per_atom": 26, "magnetic_order": "none"}, "run_times": {"this_property": ["Our DFT code, r²SCAN single point with Bader charges (9 atoms, 768 k-points): 18 s on 16 vCPUs (AMD EPYC)."]}}